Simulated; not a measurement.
{"formula": "TlFeBr4", "space_group": "I4_1/amd", "property": "band gap", "method": {"name": "HSE06, without phonons or spin–orbit coupling, but for the values that name the coupling", "program": "dft", "known_error": "In our tests on 44 magnetic insulators of 3d metals, HSE06 missed the measured gap, mostly an edge of absorption, by 0.7 eV on average, and was usually too wide."}, "notes": ["Whether the gap is direct is judged in the zone of the magnetic cell, which is twice as large as the crystal's primitive cell and folds its bands.", "Excitations within a partly filled d shell can absorb light far below this gap.", "That is with the moments along c, and is only an estimate, since a magnet's band edges may be other states in the two methods.", "The remaining notes are on the crystal's structure and ground state.", "r²SCAN+U+rVV10 can choose the wrong magnetic order, or give one to a crystal that really has none."], "structure": {"origin_choice": 2, "cell": {"a": 10.216, "c": 8.452}, "sites": [["Tl", "4a", 0, 0.75, 0.125], ["Fe", "4b", 0, 0.25, 0.375], ["Br", "16h", 0, 0.0661, 0.2078]], "relaxed_in": "r²SCAN+U+rVV10 (U = 2.5 eV on Fe)", "starting_structure": "a calculated one from the Alexandria database"}, "values": {"band_gap_eV": 2.8, "gap_type": "direct", "least_direct_gap_eV": 2.8, "band_gap_with_spin_orbit_eV": 2.74, "sizes_of_the_largest_moments_within_atomic_spheres_μB": {"Fe": 3.92, "Br": 0.13}}, "ground_state": {"method": "r²SCAN+U+rVV10", "program": "dft", "energy_above_hull_meV_per_atom": 44, "band_gap_eV": 2.06, "band_gap_with_spin_orbit_eV": 2.0, "magnetic_order": "antiferromagnetic"}, "notes_on_the_results": {"notes": ["The gap with spin–orbit coupling is HSE06's, less the 0.06 eV that the coupling takes from the gap in r²SCAN+U+rVV10 on this structure.", "The remaining notes are on the crystal's structure and ground state.", "Another structure of this formula, a measured one (COD 8103981) in space group Pnna, lies 37 meV per atom below the crystal."]}, "run_times": {"this_property": ["HSE06 single point with band energies (24 atoms, 9 k-points, bands at 7 k-points, spin-polarised): 89 s on 32 vCPUs (Intel Xeon)."]}}